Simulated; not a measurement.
{"material": "amorphous Si₀.₉Ga₀.₁O₁.₆₇N₀.₁₉ on monolayer MoTe₂", "family": "amorphous insulators on monolayer channels", "design": {"channel": "MoTe2", "host": "Si", "guest": "Ga", "share": 0.1, "nitrogen": 0.1}, "what": "one periodic stack of amorphous Si₀.₉Ga₀.₁O₁.₆₇N₀.₁₉ and monolayer MoTe₂, with two interfaces", "formula": "Ga6Mo12H8N12O97Si51Te24", "method": "A stack is periodic, with one perfect trigonal prismatic sheet of 12 formula units between the two faces of a film of the insulator. The film was melted and quenched alone by the learned potential PET-MAD, with every mass set to 25 u, and four hydrogens on each face, which extra anions balance (two H₂O in an oxide). Restraints kept it within 21 Å, the anions apart, and each hydrogen on an anion near its face. That potential, with D3's dispersion, laid the sheet on the film and set the stack's height. Then r²SCAN+rVV10 relaxed its atoms for up to about eight steps at Γ, and r²SCAN at one other k-point lined up the sheet and the film's middle by the potentials at their atoms. The insulator's edges are medians over 6 cells of the glass alone, which PET-MAD quenched and r²SCAN relaxed. They are from PBE0 with 1/ε∞ of exact exchange, in one snapshot of PET-MAD's zero-point and 300 K vibrations. The sheet is cut from the 2H crystal, as r²SCAN+rVV10 relaxes that. Its edges are the free sheet's in HSE06, each moved as spin–orbit coupling moves r²SCAN's. The code is our DFT code, but for the crystal, the spin–orbit shifts and the glass's ε∞, which are VASP's.", "check_against_measurements": {"summary": "This method failed its check, against 20 barriers for holes by photoemission on MoS₂ and WS₂ of one or more layers. A change of insulator was 1.31 eV off (root mean square), where 0.5 was allowed and predicting no change gives 1.28. The values were 1.0 eV off, and the worst, one each of TiO₂ and ZnO, 2.5 eV. Three changes of channel on silica were 0.95 eV off, against 0.57. Six conduction edges by internal photoemission were from 0.4 eV too low to 1.4 eV too high. These figures are from before hydrogen was tethered to the anions in the melt. The channel's gap, which the barrier for electrons subtracts, is unchecked, as are the density, the permittivity and the bonds.", "properties": {}}, "caveats": ["The barriers rest on the dipoles of the film's faces, which the potential and the assumed amount of hydrogen set, and the standard errors leave that out. The potential feels no long-range field, and nothing keeps a film unpolarised. So a stack's barriers are for the film's middle, between faces whose own can differ by 2 eV. An insulator that is grown on a sheet may meet it quite differently, and its screening of the sheet's gap isn't included.", "A stack has a gap if r²SCAN gives it over 0.3 eV at its one k-point. The others are averaged in, and the mean is unsound if they are the majority.", "By our own rule, a cell is partly crystallised if its cations' strongest Bragg peak is over half a perfect crystal's. Glassy ones have 0.15 to 0.4 of it, and some lie between.", "The hybrid's gaps of these glasses can miss those of real films by about 2 eV either way. Silica's is 9.9 eV against a measured 8.9 (Afanas'ev and Stesmans, 2000).", "The quick quench leaves defects in some films, such as molecules of water, or silicon with under four anions."], "against_photoemission": "This very pair wasn't compared. In the check's SiO₂ on multilayer MoTe₂, the insulator's conduction edge over the channel's valence edge is 0.28 eV below one group's measured value. Nitrogen moves the valence edge, and this design may miss by another amount.", "this_stack": {"electron_barrier_ev": 3.138, "hole_barrier_ev": 3.656, "r2scan_gap_at_one_k_point_ev": 0.166}, "mean_of_all_stacks": {"electron_barrier_ev": 2.144, "hole_barrier_ev": 4.65, "percent_with_a_gap": 75.0}, "partly_crystallised": false, "strongest_bragg_peak_of_the_cations": 0.175, "closest_pair_across_without_hydrogen": {"atoms": "Te–Si", "angstrom": 2.72}, "hydrogens_on_no_anion": 0, "oxygens_with_two_or_more_hydrogens": 1, "silicons_with_under_four_anions": 2, "quench_ps": 13.8, "structure_from_learned_potential": {"lattice_angstrom": [[12.271, 0.0, 0.0], [-6.135, 10.627, 0.0], [0.0, 0.0, 28.575]], "sites_fractional": [["Mo", 0.175, 0.7033, 0.0588], ["Te", 0.8397, 0.3671, 0.9977], ["Te", 0.8396, 0.3708, 0.1236], ["Mo", 0.3407, 0.0366, 0.0618], ["Te", 0.0115, 0.7062, 0.9956], ["Te", 0.0083, 0.7021, 0.1213], ["Mo", 0.1734, 0.2063, 0.064], ["Te", 0.8416, 0.8714, 0.998], ["Te", 0.8406, 0.8678, 0.1242], ["Mo", 0.34, 0.5371, 0.0599], ["Te", 0.0065, 0.201, 0.0002], ["Te", 0.0044, 0.2042, 0.1258], ["Mo", 0.5065, 0.8701, 0.06], ["Te", 0.1724, 0.534, 0.9966], ["Te", 0.1744, 0.5381, 0.1228], ["Mo", 0.5073, 0.3707, 0.0612], ["Te", 0.1755, 0.0443, 0.0017], ["Te", 0.1733, 0.0358, 0.125], ["Mo", 0.6747, 0.7031, 0.0602], ["Te", 0.3379, 0.3674, 0.9987], ["Te", 0.3434, 0.3749, 0.1242], ["Mo", 0.8394, 0.0355, 0.0622], ["Te", 0.5074, 0.7033, 0.9969], ["Te", 0.5073, 0.704, 0.1221], ["Mo", 0.6733, 0.2027, 0.0613], ["Te", 0.3398, 0.8718, 0.9964], ["Te", 0.3395, 0.8677, 0.123], ["Mo", 0.8403, 0.5355, 0.0597], ["Te", 0.5068, 0.2033, 0.9989], ["Te", 0.5068, 0.204, 0.1243], ["Mo", 0.0078, 0.8705, 0.0608], ["Te", 0.6728, 0.5352, 0.9974], ["Te", 0.6762, 0.5372, 0.1233], ["Mo", 0.0064, 0.3699, 0.0612], ["Te", 0.6746, 0.0365, 0.9983], ["Te", 0.6707, 0.0349, 0.1239], ["N", 0.8949, 0.7262, 0.4431], ["Si", 0.5104, 0.8977, 0.4948], ["O", 0.7055, 0.0474, 0.3205], ["Si", 0.9159, 0.9456, 0.6224], ["N", 0.0061, 0.5191, 0.5144], ["O", 0.1282, 0.5711, 0.2642], ["Si", 0.6876, 0.7037, 0.8276], ["O", 0.6553, 0.6801, 0.4177], ["O", 0.9587, 0.6914, 0.2308], ["O", 0.1345, 0.5565, 0.3539], ["O", 0.232, 0.4228, 0.3733], ["O", 0.7687, 0.758, 0.878], ["O", 0.6126, 0.3627, 0.5453], ["O", 0.7953, 0.7165, 0.7146], ["Si", 0.1414, 0.0295, 0.8684], ["N", 0.1199, 0.6916, 0.6007], ["O", 0.8653, 0.9623, 0.297], ["O", 0.0412, 0.901, 0.3223], ["Si", 0.1814, 0.2904, 0.6954], ["Si", 0.7498, 0.128, 0.7392], ["O", 0.3218, 0.528, 0.7927], ["O", 0.5774, 0.9703, 0.6181], ["Si", 0.0927, 0.657, 0.7189], ["Si", 0.8093, 0.6717, 0.5999], ["Si", 0.7253, 0.9462, 0.2904], ["O", 0.6667, 0.1603, 0.3943], ["N", 0.3393, 0.9445, 0.6204], ["Ga", 0.091, 0.684, 0.5364], ["O", 0.3269, 0.59, 0.3064], ["O", 0.3628, 0.6118, 0.7099], ["O", 0.8027, 0.8866, 0.4624], ["O", 0.1042, 0.2588, 0.8141], ["Si", 0.6684, 0.1492, 0.3376], ["Si", 0.0301, 0.2118, 0.5201], ["Si", 0.0538, 0.5127, 0.4588], ["Si", 0.4312, 0.6881, 0.6636], ["N", 0.825, 0.7002, 0.8065], ["O", 0.1167, 0.7945, 0.4921], ["Si", 0.3572, 0.0089, 0.848], ["Si", 0.1495, 0.8792, 0.3459], ["O", 0.9011, 0.8213, 0.5977], ["N", 0.147, 0.3789, 0.7308], ["O", 0.5176, 0.4958, 0.3046], ["O", 0.0641, 0.2409, 0.4653], ["O", 0.1932, 0.7784, 0.688], ["O", 0.9941, 0.3057, 0.5462], ["O", 0.7412, 0.0551, 0.6895], ["Si", 0.1661, 0.2916, 0.8658], ["O", 0.1866, 0.0243, 0.6919], ["O", 0.4009, 0.3122, 0.2257], ["O", 0.427, 0.2575, 0.3325], ["Si", 0.3542, 0.626, 0.452], ["N", 0.8089, 0.7161, 0.2959], ["O", 0.4493, 0.5983, 0.6279], ["Si", 0.2738, 0.5687, 0.3596], ["Si", 0.5479, 0.5457, 0.4364], ["O", 0.3451, 0.6415, 0.872], ["O", 0.0141, 0.5484, 0.6807], ["Si", 0.0372, 0.2496, 0.7643], ["O", 0.5292, 0.5199, 0.5573], ["Si", 0.1464, 0.8086, 0.9009], ["O", 0.5221, 0.882, 0.8665], ["Si", 0.249, 0.7891, 0.6341], ["Si", 0.6328, 0.4971, 0.5297], ["O", 0.9085, 0.0693, 0.5246], ["O", 0.4485, 0.1983, 0.6732], ["Si", 0.5404, 0.5456, 0.6126], ["O", 0.9604, 0.4602, 0.8775], ["O", 0.6679, 0.419, 0.3485], ["Si", 0.0599, 0.0049, 0.7135], ["O", 0.9976, 0.9369, 0.8513], ["O", 0.0826, 0.325, 0.9002], ["O", 0.8766, 0.6089, 0.6285], ["O", 0.2909, 0.485, 0.227], ["O", 0.5018, 0.9743, 0.4501], ["O", 0.3675, 0.6677, 0.3964], ["O", 0.4408, 0.9092, 0.5413], ["N", 0.8873, 0.1961, 0.763], ["O", 0.6579, 0.9508, 0.5068], ["O", 0.7807, 0.2923, 0.5364], ["O", 0.0427, 0.6174, 0.4285], ["Si", 0.9042, 0.7485, 0.7542], ["O", 0.13, 0.8485, 0.4007], ["Si", 0.7737, 0.4228, 0.3126], ["O", 0.782, 0.9448, 0.6186], ["Si", 0.5257, 0.0637, 0.7572], ["O", 0.9389, 0.9554, 0.6788], ["O", 0.6188, 0.8025, 0.302], ["N", 0.6662, 0.795, 0.7867], ["O", 0.4251, 0.5457, 0.4578], ["O", 0.496, 0.4439, 0.3942], ["O", 0.4305, 0.0885, 0.8947], ["O", 0.1608, 0.9487, 0.91], ["O", 0.5499, 0.1387, 0.571], ["O", 0.2809, 0.008, 0.3356], ["Si", 0.6336, 0.2467, 0.5327], ["Si", 0.5281, 0.4035, 0.3454], ["O", 0.1301, 0.2697, 0.6423], ["O", 0.3123, 0.4076, 0.8667], ["Ga", 0.6902, 0.775, 0.7249], ["O", 0.7703, 0.6076, 0.5484], ["O", 0.162, 0.1641, 0.8851], ["O", 0.5128, 0.4222, 0.6409], ["O", 0.153, 0.7646, 0.3171], ["Si", 0.9273, 0.3895, 0.5484], ["O", 0.0014, 0.9029, 0.7555], ["O", 0.1628, 0.6034, 0.7526], ["O", 0.4303, 0.7499, 0.4832], ["O", 0.5262, 0.1114, 0.3206], ["O", 0.3231, 0.3178, 0.6961], ["O", 0.766, 0.2879, 0.3144], ["O", 0.7116, 0.9699, 0.2344], ["Ga", 0.5689, 0.8638, 0.8055], ["O", 0.9946, 0.688, 0.7463], ["Si", 0.2142, 0.503, 0.2688], ["O", 0.1572, 0.2383, 0.5474], ["O", 0.5921, 0.2036, 0.4791], ["Si", 0.0378, 0.7473, 0.4417], ["O", 0.4197, 0.9886, 0.7202], ["O", 0.2994, 0.2205, 0.6116], ["O", 0.5663, 0.6158, 0.2288], ["O", 0.3955, 0.78, 0.7953], ["Si", 0.1608, 0.1968, 0.6002], ["Si", 0.4167, 0.1233, 0.3487], ["Si", 0.081, 0.6129, 0.3136], ["N", 0.9806, 0.2192, 0.3719], ["Si", 0.5538, 0.1175, 0.4327], ["Si", 0.375, 0.7812, 0.8516], ["Si", 0.6756, 0.9535, 0.6486], ["Si", 0.8074, 0.7848, 0.4265], ["Si", 0.9859, 0.5709, 0.6274], ["O", 0.9331, 0.4377, 0.6016], ["O", 0.0872, 0.1551, 0.7285], ["O", 0.5874, 0.806, 0.6786], ["O", 0.5386, 0.6008, 0.8426], ["O", 0.3508, 0.7383, 0.6378], ["Si", 0.8626, 0.6234, 0.2743], ["O", 0.8466, 0.8582, 0.3762], ["O", 0.6562, 0.1907, 0.739], ["N", 0.2755, 0.8436, 0.8634], ["Ga", 0.6407, 0.6703, 0.2902], ["O", 0.6234, 0.0033, 0.7681], ["O", 0.4438, 0.1277, 0.4044], ["Ga", 0.4227, 0.4601, 0.2447], ["O", 0.464, 0.0596, 0.8076], ["Si", 0.3983, 0.2863, 0.6552], ["Si", 0.1009, 0.3265, 0.347], ["Si", 0.3842, 0.5483, 0.8437], ["O", 0.0005, 0.7326, 0.8755], ["O", 0.2042, 0.5488, 0.4622], ["O", 0.9653, 0.3721, 0.438], ["O", 0.826, 0.1162, 0.4478], ["Si", 0.8941, 0.8614, 0.3239], ["Si", 0.7982, 0.0032, 0.4845], ["Si", 0.4743, 0.9936, 0.5884], ["Si", 0.2471, 0.5347, 0.7472], ["Ga", 0.3382, 0.0305, 0.676], ["O", 0.2514, 0.0464, 0.8321], ["Si", 0.9577, 0.2357, 0.4285], ["N", 0.9232, 0.5563, 0.3146], ["O", 0.6827, 0.6518, 0.626], ["O", 0.1199, 0.3616, 0.2918], ["O", 0.0452, 0.0545, 0.6017], ["O", 0.6088, 0.4965, 0.4751], ["O", 0.7432, 0.4781, 0.2636], ["Si", 0.9065, 0.7838, 0.8557], ["H", 0.5481, 0.6755, 0.2137], ["H", 0.424, 0.2735, 0.2503], ["H", 0.0116, 0.6568, 0.2229], ["H", 0.7846, 0.0411, 0.2213], ["H", 0.5089, 0.0895, 0.8996], ["H", 0.9746, 0.5458, 0.8741], ["H", 0.8947, 0.4112, 0.8561], ["H", 0.0518, 0.381, 0.8905]]}, "structure_after_r2scan": {"lattice_angstrom": [[12.271, 0.0, 0.0], [-6.135, 10.627, 0.0], [0.0, 0.0, 28.575]], "sites_fractional": [["Mo", 0.2543, 0.7512, 0.0571], ["Te", 0.91, 0.4125, 0.9939], ["Te", 0.9104, 0.4206, 0.1223], ["Mo", 0.4078, 0.0808, 0.0605], ["Te", 0.0862, 0.754, 0.9971], ["Te", 0.0792, 0.7509, 0.1161], ["Mo", 0.2494, 0.2541, 0.0622], ["Te", 0.9115, 0.9201, 0.9945], ["Te", 0.9129, 0.9163, 0.1225], ["Mo", 0.4076, 0.5816, 0.0586], ["Te", 0.0792, 0.2504, 0.9999], ["Te", 0.0751, 0.2518, 0.1225], ["Mo", 0.579, 0.9227, 0.059], ["Te", 0.2441, 0.5803, 0.9943], ["Te", 0.2452, 0.5863, 0.1223], ["Mo", 0.5784, 0.4225, 0.0591], ["Te", 0.252, 0.0963, 0.9978], ["Te", 0.2434, 0.0834, 0.1244], ["Mo", 0.7505, 0.7508, 0.0579], ["Te", 0.4095, 0.4168, 0.9961], ["Te", 0.4148, 0.423, 0.1231], ["Mo", 0.9069, 0.0794, 0.0598], ["Te", 0.5785, 0.7519, 0.9966], ["Te", 0.5801, 0.7523, 0.1196], ["Mo", 0.7488, 0.2517, 0.0591], ["Te", 0.4164, 0.9224, 0.9951], ["Te", 0.4111, 0.9155, 0.1231], ["Mo", 0.9049, 0.577, 0.056], ["Te", 0.5775, 0.2506, 0.9983], ["Te", 0.5788, 0.2527, 0.1217], ["Mo", 0.0808, 0.9271, 0.0573], ["Te", 0.7406, 0.5826, 0.9937], ["Te", 0.7477, 0.5851, 0.1218], ["Mo", 0.0765, 0.4225, 0.0593], ["Te", 0.7458, 0.0848, 0.9955], ["Te", 0.7444, 0.0853, 0.1226], ["N", 0.8845, 0.7172, 0.4433], ["Si", 0.4999, 0.8859, 0.4962], ["O", 0.6912, 0.0322, 0.3218], ["Si", 0.9003, 0.9375, 0.6232], ["N", 0.9916, 0.5095, 0.5146], ["O", 0.1196, 0.5604, 0.2639], ["Si", 0.6679, 0.6934, 0.8297], ["O", 0.6427, 0.6723, 0.4215], ["O", 0.9425, 0.6706, 0.2265], ["O", 0.1227, 0.5473, 0.3538], ["O", 0.2183, 0.4126, 0.3745], ["O", 0.7477, 0.7465, 0.8802], ["O", 0.6027, 0.3542, 0.5466], ["O", 0.7759, 0.7073, 0.7171], ["Si", 0.1193, 0.0216, 0.8706], ["N", 0.1073, 0.6828, 0.6006], ["O", 0.8501, 0.9471, 0.2958], ["O", 0.0277, 0.888, 0.3213], ["Si", 0.1673, 0.283, 0.6955], ["Si", 0.7313, 0.1164, 0.7433], ["O", 0.3016, 0.5214, 0.7944], ["O", 0.5648, 0.9662, 0.6217], ["Si", 0.0759, 0.6494, 0.7189], ["Si", 0.7945, 0.6643, 0.5993], ["Si", 0.7099, 0.9314, 0.2904], ["O", 0.6539, 0.1487, 0.395], ["N", 0.3272, 0.936, 0.6219], ["Ga", 0.079, 0.675, 0.5358], ["O", 0.3167, 0.5788, 0.3073], ["O", 0.3464, 0.6017, 0.7114], ["O", 0.7991, 0.8841, 0.4601], ["O", 0.0922, 0.2438, 0.8123], ["Si", 0.6554, 0.1356, 0.3383], ["Si", 0.0179, 0.2031, 0.5202], ["Si", 0.0411, 0.5039, 0.459], ["Si", 0.4149, 0.6766, 0.6647], ["N", 0.8083, 0.6929, 0.8087], ["O", 0.1087, 0.7862, 0.4914], ["Si", 0.3373, 0.0013, 0.852], ["Si", 0.1368, 0.8678, 0.345], ["O", 0.884, 0.8147, 0.597], ["N", 0.1308, 0.3698, 0.7313], ["O", 0.5064, 0.4816, 0.3032], ["O", 0.0516, 0.2325, 0.4656], ["O", 0.1777, 0.7701, 0.6882], ["O", 0.9836, 0.2979, 0.5469], ["O", 0.723, 0.0386, 0.6949], ["Si", 0.1453, 0.2821, 0.8651], ["O", 0.1715, 0.0143, 0.6939], ["O", 0.382, 0.294, 0.2248], ["O", 0.4163, 0.2463, 0.3335], ["Si", 0.3406, 0.6151, 0.4525], ["N", 0.7979, 0.7022, 0.2924], ["O", 0.4345, 0.5861, 0.6301], ["Si", 0.2613, 0.5587, 0.3599], ["Si", 0.5347, 0.5354, 0.4368], ["O", 0.3254, 0.6308, 0.8749], ["O", 0.9973, 0.5412, 0.6808], ["Si", 0.0208, 0.2388, 0.7642], ["O", 0.5128, 0.5064, 0.5589], ["Si", 0.124, 0.8079, 0.9043], ["O", 0.5038, 0.8705, 0.8709], ["Si", 0.2348, 0.7801, 0.6344], ["Si", 0.6168, 0.4857, 0.5303], ["O", 0.8966, 0.0605, 0.5253], ["O", 0.4329, 0.1872, 0.6755], ["Si", 0.5263, 0.5343, 0.6141], ["O", 0.9666, 0.4619, 0.8552], ["O", 0.6579, 0.4081, 0.348], ["Si", 0.0437, 0.9945, 0.7143], ["O", 0.9761, 0.9266, 0.8535], ["O", 0.0548, 0.3153, 0.8953], ["O", 0.865, 0.6044, 0.6276], ["O", 0.2806, 0.4729, 0.2272], ["O", 0.4908, 0.9647, 0.4524], ["O", 0.3538, 0.658, 0.3972], ["O", 0.4326, 0.8971, 0.5437], ["N", 0.8713, 0.189, 0.7659], ["O", 0.6473, 0.9365, 0.5073], ["O", 0.7683, 0.2802, 0.537], ["O", 0.0322, 0.6088, 0.4284], ["Si", 0.8869, 0.7402, 0.7558], ["O", 0.119, 0.838, 0.3998], ["Si", 0.762, 0.4094, 0.3118], ["O", 0.7674, 0.9391, 0.6209], ["Si", 0.5067, 0.0518, 0.7611], ["O", 0.9229, 0.9412, 0.6795], ["O", 0.6055, 0.7862, 0.301], ["N", 0.6458, 0.7849, 0.7893], ["O", 0.4099, 0.5331, 0.4575], ["O", 0.4878, 0.4376, 0.3932], ["O", 0.4052, 0.0912, 0.8971], ["O", 0.1373, 0.9447, 0.9142], ["O", 0.5366, 0.1292, 0.5712], ["O", 0.2684, 0.9975, 0.3351], ["Si", 0.6217, 0.2375, 0.5331], ["Si", 0.5184, 0.393, 0.345], ["O", 0.1205, 0.2675, 0.642], ["O", 0.2911, 0.3975, 0.8677], ["Ga", 0.673, 0.7682, 0.7276], ["O", 0.7535, 0.5999, 0.5481], ["O", 0.1409, 0.1562, 0.8864], ["O", 0.4987, 0.4115, 0.6429], ["O", 0.1402, 0.7538, 0.3158], ["Si", 0.9144, 0.38, 0.5486], ["O", 0.9842, 0.895, 0.7573], ["O", 0.1452, 0.595, 0.7528], ["O", 0.4178, 0.7385, 0.4841], ["O", 0.5132, 0.098, 0.3213], ["O", 0.3075, 0.3071, 0.6978], ["O", 0.7523, 0.2733, 0.3143], ["O", 0.6907, 0.9568, 0.2352], ["Ga", 0.5469, 0.8511, 0.8095], ["O", 0.9787, 0.6809, 0.7472], ["Si", 0.2054, 0.4924, 0.2692], ["O", 0.1449, 0.2283, 0.5476], ["O", 0.5801, 0.1954, 0.4794], ["Si", 0.0265, 0.7384, 0.4412], ["O", 0.4017, 0.9772, 0.7238], ["O", 0.2852, 0.2101, 0.6132], ["O", 0.554, 0.5998, 0.2267], ["O", 0.3728, 0.7745, 0.8003], ["Si", 0.1481, 0.1897, 0.6007], ["Si", 0.4042, 0.1113, 0.3493], ["Si", 0.0699, 0.6019, 0.3125], ["N", 0.9657, 0.2087, 0.3722], ["Si", 0.5415, 0.1067, 0.4336], ["Si", 0.3561, 0.7723, 0.8571], ["Si", 0.6601, 0.9447, 0.6515], ["Si", 0.797, 0.7744, 0.4263], ["Si", 0.9724, 0.5636, 0.6268], ["O", 0.9187, 0.4295, 0.6018], ["O", 0.0683, 0.1453, 0.7273], ["O", 0.5706, 0.7952, 0.6801], ["O", 0.5184, 0.5904, 0.8442], ["O", 0.3358, 0.7278, 0.6388], ["Si", 0.8497, 0.607, 0.2713], ["O", 0.8281, 0.8373, 0.3739], ["O", 0.6372, 0.1785, 0.7426], ["N", 0.2575, 0.8362, 0.8722], ["Ga", 0.6292, 0.6557, 0.2879], ["O", 0.6052, 0.9932, 0.7732], ["O", 0.4299, 0.1135, 0.4051], ["Ga", 0.411, 0.4448, 0.2432], ["O", 0.4434, 0.0478, 0.8116], ["Si", 0.3836, 0.2756, 0.6569], ["Si", 0.0883, 0.3161, 0.3477], ["Si", 0.3638, 0.5387, 0.8456], ["O", 0.9801, 0.7251, 0.8812], ["O", 0.191, 0.5389, 0.4633], ["O", 0.9527, 0.3635, 0.4381], ["O", 0.8133, 0.1097, 0.4493], ["Si", 0.8797, 0.8457, 0.322], ["Si", 0.7881, 0.9943, 0.4843], ["Si", 0.4622, 0.9852, 0.5896], ["Si", 0.2291, 0.5257, 0.7481], ["Ga", 0.3231, 0.0191, 0.6779], ["O", 0.2264, 0.0298, 0.8345], ["Si", 0.9448, 0.2272, 0.4288], ["N", 0.9117, 0.5424, 0.3122], ["O", 0.6685, 0.6418, 0.6269], ["O", 0.1107, 0.3514, 0.2928], ["O", 0.0305, 0.0491, 0.6042], ["O", 0.5899, 0.4809, 0.476], ["O", 0.7292, 0.4612, 0.2624], ["Si", 0.8855, 0.7743, 0.8584], ["H", 0.5375, 0.66, 0.2109], ["H", 0.3995, 0.2514, 0.2496], ["H", 0.9954, 0.6358, 0.2187], ["H", 0.7412, 0.0421, 0.2246], ["H", 0.4895, 0.1093, 0.9037], ["H", 0.9649, 0.5397, 0.8563], ["H", 0.9044, 0.4106, 0.8323], ["H", 0.0315, 0.3748, 0.8829]]}, "definitions": "The barrier for holes is the channel's valence edge less the insulator's, and that for electrons is the insulator's conduction edge less the channel's. By our own rule, the glass's valence edge passes over one filled level for every 20 anions, which in oxides usually puts it 0.2 to 0.7 eV under the highest, and with nitrogen can put it further. Its conduction edge passes over up to as many empty levels that are spread over fewer than ten atoms.", "run_times": ["r²SCAN and HSE06 on the channel in our DFT code, 2 runs (3 to 12 atoms): 17 to 235 s each on 16 vCPUs (AMD EPYC, Intel Xeon).", "melt, quench and vibrations of the glass with PET-MAD, 6 runs (117 atoms): 2,548 to 3,934 s each on 4 vCPUs (AMD EPYC).", "r²SCAN relaxation of the glass in our DFT code, 6 runs (117 atoms): 154 to 211 s each on 16 vCPUs (AMD EPYC).", "levels of the glass in our DFT code, once with HSE06 and twice with dielectric-dependent PBE0, 6 runs (117 atoms): 202 to 371 s each on 16 vCPUs (AMD EPYC).", "melt and quench of the film with PET-MAD, 16 runs (174 atoms): 1,606 to 3,369 s each on 4 vCPUs (AMD EPYC, Intel Xeon).", "relaxation of the sheet on the film with PET-MAD and D3, 16 runs (210 atoms): 471 to 1,171 s each on 4 vCPUs (AMD EPYC, Intel Xeon).", "r²SCAN+rVV10 relaxation of the stack in our DFT code, 16 runs (210 atoms): 83 to 332 s each on 16 vCPUs (AMD EPYC)."]}